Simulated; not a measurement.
{"formula": "CaPdGe", "space_group": "Pnma", "property": "plasma frequency and Fermi velocity", "method": {"name": "r²SCAN", "program": "The DFT code and BoltzTraP2 26.3.1", "known_error": "In our tests on 28 metals, its plasma frequencies missed the measured ones by 13% in the median and were mostly too high, most of all in the magnets Fe and FeSn, at 1.7 and 2.6 times the measured."}, "notes": ["BoltzTraP2 interpolated the bands from 1001 irreducible k-points. The sums over the Fermi surface are at 300 K, without spin–orbit coupling. The plasma frequency is Drude's, unscreened. All electrons are taken to have one mean free path λ, which isn't calculated. Correlations that make electrons heavier are left out."], "structure": {"cell": {"a": 7.17, "b": 4.45, "c": 7.458}, "sites": [["Ca", "4c", 0.0077, 0.25, 0.1979], ["Pd", "4c", 0.3097, 0.25, 0.9116], ["Ge", "4c", 0.1866, 0.25, 0.5856]], "relaxed_in": "r²SCAN", "starting_structure": "a calculated one from the Open Quantum Materials Database"}, "values": {"plasma_frequency_eV": 3.96, "rms_fermi_velocity_1e5_m_per_s": 4.92, "resistivity_times_mean_free_path_1e-16_ohm_m2": 16.9, "lowest_plasma_frequency_eV": 3.38, "highest_plasma_frequency_eV": 4.43, "resistivity_times_mean_free_path_along_best_axis_1e-16_ohm_m2": 13.5, "resistivity_times_mean_free_path_along_worst_axis_1e-16_ohm_m2": 22.7}, "ground_state": {"method": "r²SCAN", "program": "dft", "energy_above_hull_meV_per_atom": 27, "magnetic_order": "none"}, "notes_on_the_results": {"notes": ["The plasma frequency is 4.43 eV along b, 3.98 along c and 3.38 along a, with a root mean square of 3.96. On their own k-mesh, these sums have 0.49 states per eV and atom at the Fermi level.", "The resistivity times λ is 13.5 × 10⁻¹⁶ Ω m² along b, 16.7 along c and 22.7 along a, with a harmonic mean of 16.9.", "The remaining notes are on the crystal's structure and ground state.", "The crystal lies 27 meV per atom above another structure of this formula, one from OQMD in space group Imm2."]}, "run_times": {"this_property": ["r²SCAN single point with band energies, 7 runs (12 atoms, 180 k-points): from 17 s (bands at 69 k-points) to 48 s (bands at 1,001 k-points) on 16 vCPUs (Intel Xeon), summing to 3.3 min.", "BoltzTraP2, band interpolation and Boltzmann transport, 4 runs (12 atoms, 8 bands): from 5 s (69 irreducible k-points) to 8 s (1,001 irreducible k-points) on 4 vCPUs (Intel Xeon), summing to 23 s.", "Together these used 55 vCPU-minutes."]}}